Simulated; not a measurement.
{"formula": "WFe5", "space_group": "F-43m", "property": "plasma frequency and Fermi velocity", "method": {"name": "r²SCAN", "program": "The DFT code and BoltzTraP2 26.3.1", "known_error": "In our tests on 28 metals, its plasma frequencies missed the measured ones by 13% in the median and were mostly too high, most of all in the magnets Fe and FeSn, at 1.7 and 2.6 times the measured."}, "notes": ["BoltzTraP2 interpolated the bands from 256 irreducible k-points. The sums over the Fermi surface are at 300 K, without spin–orbit coupling. The plasma frequency is Drude's, unscreened. All electrons are taken to have one mean free path λ, which isn't calculated. Correlations that make electrons heavier are left out.", "These are the figures of the magnetic order that is given, and can change much with that order.", "The remaining notes are on the crystal's structure and ground state.", "r²SCAN puts the magnetic metals Cr, Fe and Co too low in energy beside many of their compounds, so one that has been made can seem unstable, most of all where that element is among its competing phases.", "The magnetic orders were compared without spin–orbit coupling, which is strong on W, and can change which is lowest.", "r²SCAN can give a metal moments that are too large, or that the real one lacks, and can choose the wrong order."], "caution": "The crystal's structure or ground state is in some doubt; see the notes after the results.", "structure": {"cell": {"a": 6.675}, "sites": [["W", "4a", 0, 0, 0], ["Fe", "4c", 0.25, 0.25, 0.25], ["Fe", "16e", 0.6249, 0.6249, 0.6249]], "relaxed_in": "r²SCAN", "starting_structure": "a calculated one from the Alexandria database"}, "values": {"plasma_frequency_eV": 3.36, "rms_fermi_velocity_1e5_m_per_s": 2.39, "resistivity_times_mean_free_path_1e-16_ohm_m2": 11.8, "spin_polarisation_of_current_percent": 14}, "ground_state": {"method": "r²SCAN", "program": "dft", "energy_above_hull_meV_per_atom": 171, "magnetic_order": "ferrimagnetic"}, "notes_on_the_results": {"notes": ["The mean plasma frequency is 2.53 eV for the majority spin and 2.21 eV for the minority spin, which add in squares. In these sums the two spins have 0.29 and 0.65 states per eV and atom, with root-mean-square velocities of 3.27 and 1.89 × 10⁵ m/s. With one relaxation time, the current's spin polarisation is 14%, in favour of the majority spin.", "The remaining notes are on the crystal's structure and ground state.", "Another structure of this formula, one from Alexandria in space group P4/mmm, lies 98 meV per atom below the crystal."]}, "run_times": {"this_property": ["r²SCAN single point with band energies, 2 runs (6 atoms, 11×11×11 k-mesh, spin-polarised): 46 s (bands at 45 k-points) and 60 s (bands at 104 k-points) on 4 vCPUs (Intel Xeon).", "r²SCAN single point with band energies, 3 runs (6 atoms, 11×11×11 k-mesh, spin-polarised): from 13 s to 41 s (both of those: bands at 320 k-points) on 16 vCPUs, summing to 68 s.", "BoltzTraP2, band interpolation and Boltzmann transport, 3 runs (6 atoms, 11 bands): from 9 s (45 irreducible k-points) to 12 s (256 irreducible k-points) on 4 vCPUs (AMD EPYC), summing to 30 s.", "Together these used 27 vCPU-minutes."]}}